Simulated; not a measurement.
{"property": "formation energy and charge levels of a defect in a 2D semiconductor or insulator", "host": "monolayer HfS₂ (1T)", "formula": "HfS2", "defect": "C on a site of S beside a vacancy on a site of S across the layer", "symbol": "C_S–v_S(across)", "series": ["Atoms on a site of S, beside a vacancy on a site of S across the layer, in monolayer HfS₂, with what is put in changing", "Monolayers with C on the site of an anion beside a vacancy on the site of an anion across the layer, with the host changing"], "method": "Plane-wave PAW DFT in our DFT code, on a free-standing monolayer that repeats only in its plane, with no symmetry and no vibrations. r²SCAN+rVV10 made 68 rough relaxations in a cell of 36 sites at one k-point, from different sites, remade bonds, random moves and net spins, and from the lowest neutral shapes among 120 relaxations in a learned potential. The search had no starts from the learned potential PET-MAD. In 3,051 other cases its starts gave a neutral form over 0.1 eV (4% of a typical gap) below the other first starts' in 1.0%, and such a form of another defect in 2.4%. That test covered only neutral states. r²SCAN+rVV10 relaxed the lowest few at each charge in the main cell of 108 sites at Γ, and HSE06, which has no dispersion here, relaxed the lowest few of those, and each charge's shape at the next. r²SCAN+rVV10 also tried HSE06's lowest. rev-vdW-DF2 relaxed only r²SCAN+rVV10's lowest, or failing that HSE06's. Each of these three functionals has its own lattice, which is held. Forces were brought under 0.025 eV/Å. The charges from −2 to +2 were tried. The screened hybrid is a single point on HSE06's structure. It is r²SCAN with a share of exact exchange that follows the sheet's calculated screening, from 10% at short range to 100% at long range. Spin–orbit coupling is only in the values that name it, which are single points with any moment along the normal. Each listed charge's lowest state in the main cell was tested by our DFT code's search for lower electronic states. A charged cell is corrected to a lone defect by our own form of the dielectric-slab correction (after Komsa and others, Phys. Rev. X 4, 031044), with r²SCAN+rVV10's static polarisabilities and the far atoms' potentials.", "lab_check_and_known_error": "This kind missed its lab check for levels, sites and ionisation energies, and passed it for the type of doping. The levels were measured by tunnelling in Mo and W dichalcogenides on substrates, while these sheets are free, and are themselves uncertain by 0.1 to 0.35 eV. With spin–orbit shifts added, HSE06's one-electron levels missed 21 measured depths by 0.30 eV on average (14% of the gap, against a mark of 10%), mostly by being shallower, and ordered 87% of clearly different pairs rightly. Its charge transition levels missed 12 by 0.29 eV (15%), the screened hybrid's by 0.27 (14%), and both ordered only 55% rightly. HSE06 had the measured type of doping in 24 of 26 cases, and the site, shape or spin in 10 of 14, some of them measured on thicker crystals, and two hosts' ionisation energies missed by 3% on average. Before doubtful measurements were set aside those were 25 of 29, 10 of 15 and, for three hosts, 6%. No formation energy was checked against a measurement. In r²SCAN+rVV10, and mostly in Mo and W dichalcogenides, a cell about twice as large moved formation energies and levels by 0.02 eV on average (under 1% of the mean energy or gap), though a shallow carrier's can move by 0.2. In that functional VASP repeated 49 formation energies to 0.02 eV on average (0.7% of their mean size), and 99 levels to under 0.01 eV (0.3% of the gap). In 59 cases from across this kind, a search with three times the starts found an HSE06 state that was over 0.1 eV lower (4% of a typical gap) at 10 of 195 charges, by up to 0.85 eV, though at none in a Mo or W dichalcogenide.", "definitions": "A defect counts as named while its guests stay near their sites and no other atom leaves its own by most of a bond. Other defects of the same atoms, such as swaps, weren't searched in full. Charge transition levels are thermodynamic, between the lowest shapes and spins found at each charge, and include the weakly screened energy of charging a sheet in vacuum. Of the band gaps, only the screened hybrid's and G₀W₀'s have that energy too, so a level just beyond another method's edge (a negative depth) can be inside a free sheet's gap. The screened hybrid's depths can be a few tenths of an eV too large, as its gap is mostly wider than G₀W₀'s and lacks spin–orbit coupling. A substrate or a dielectric would narrow the gap, and make donors and acceptors shallower. A carrier spreads over the cell if its mean weight on the outer half of the atoms is over 60% of that on all. A charge that is only such a carrier isn't counted, and a method that doesn't hold a charge has no value for its levels. A defect that is positive at mid-gap acts as a donor, and one that is negative as an acceptor, while a neutral one may still be a deep trap. There two charges are given where a level lies within 0.1 eV, and a neutral defect's spread carrier counts as given up. The screening length is 2π times the in-plane polarisability. One-electron levels are Kohn–Sham eigenvalues above that method's valence band, aligned by the far atoms with no charge correction. They're among the ten bands on either side of the last filled one, less those that spread over the cell. Without spin or spin–orbit coupling each holds two electrons. HSE06's solid reservoirs have r²SCAN+rVV10's cells, which are scaled to its own minimum unless they hold layers, chains or molecules. In a limit that is rich in one of the host's elements, the monolayer sets the other's, and no further compound is considered. A method in which the monolayer is unstable against its elements has no such limits. Heights count from the bent sheet, and nearest atoms are in Å from the defect's middle, with z along the normal. Moments are Hirshfeld's. A small v is a vacancy.", "notes": ["At the charge -2, r²SCAN+rVV10 didn't hold a further electron at the defect."], "host_values": {"lattice_constants_Å": {"HSE06": [3.649], "r²SCAN+rVV10": [3.633], "rev-vdW-DF2": [3.629]}, "bonds_in_HSE06_Å": {"Hf–S": [2.55]}, "band_gap_eV": {"HSE06": 2.18, "screened hybrid": 3.05, "r²SCAN+rVV10": 1.63, "rev-vdW-DF2": 1.22, "r²SCAN+rVV10 with spin–orbit coupling": 1.56, "G₀W₀ from r²SCAN, on HSE06's structure": 3.04}, "valence_band_from_the_vacuum_eV": {"HSE06": -7.06, "screened hybrid": -7.5, "r²SCAN+rVV10": -6.71, "rev-vdW-DF2": -6.52, "r²SCAN+rVV10 with spin–orbit coupling": -6.64}, "static_screening_length_in_r²SCAN+rVV10_Å": 101.8, "carriers_trapped_by_the_perfect_sheet": {"about": "In the same cells and methods, the sheet with no defect was searched for a pair of holes or of electrons that traps itself, from joined atoms and broken bonds, and in HSE06 for a single carrier, from a few distortions. A positive depth means that they are lower trapped than in the band, and a negative one that the state is metastable. No barrier to trapping was calculated, and none of this was checked against a measurement.", "states": [{"carriers": "two holes", "structure_in_HSE06": "Of the host's atoms, these have drawn together: S–S from 3.65 to 2.09 Å. Of the host's atoms, these have drawn apart: Hf–S from 2.55 to 3.66 Å (×2). The sheet bends by 0.2 Å across the cell.", "transition": "(+2/0)", "above_the_valence_band_eV": {"HSE06": -0.27, "screened hybrid": 0.06, "r²SCAN+rVV10": -0.7}}]}, "formation_energy_eV_per_formula_unit": {"HSE06": -5.32, "r²SCAN+rVV10": -5.21, "rev-vdW-DF2": -4.72}}, "formation_energy_when_neutral_eV": {"from graphite and α-S": {"HSE06": 6.82, "r²SCAN+rVV10": 6.9, "rev-vdW-DF2": 6.39}, "on the two limits": "They are lower bounds, since a guest's own compounds with the host's elements may form first, which can raise them by several eV.", "Hf-rich, with C from graphite": {"HSE06": 1.5, "r²SCAN+rVV10": 1.69, "rev-vdW-DF2": 1.68}, "S-rich, with C from graphite": {"HSE06": 6.82, "r²SCAN+rVV10": 6.9, "rev-vdW-DF2": 6.39}}, "energy_to_part_it_into_its_two_neutral_defects_eV": {"HSE06": 2.54, "r²SCAN+rVV10": 2.36, "rev-vdW-DF2": 1.9}, "charge_with_the_Fermi_level_at_mid_gap": {"HSE06": "0", "screened hybrid": "0", "r²SCAN+rVV10": "0", "rev-vdW-DF2": "0"}, "charges_stable_within_the_gap": {"HSE06": [2, 0], "screened hybrid": [2, 0, -1]}, "charge_transition_levels": [{"transition": "(+2/+1)", "from_the_vacuum_eV": {"HSE06": -6.07, "screened hybrid": -6.25, "r²SCAN+rVV10": -6.23, "rev-vdW-DF2": -6.17, "r²SCAN+rVV10 with spin–orbit coupling": -6.23}, "above_the_valence_band_eV": {"HSE06": 0.99, "screened hybrid": 1.25, "r²SCAN+rVV10": 0.48, "rev-vdW-DF2": 0.35, "r²SCAN+rVV10 with spin–orbit coupling": 0.41}, "below_the_conduction_band_eV": {"HSE06": 1.19, "screened hybrid": 1.81, "r²SCAN+rVV10": 1.14, "rev-vdW-DF2": 0.87, "r²SCAN+rVV10 with spin–orbit coupling": 1.15}, "notes_on_the_results": {"caution": ["In HSE06 the charge +1 is never the lowest (negative U)."]}}, {"transition": "(+1/0)", "from_the_vacuum_eV": {"HSE06": -6.46, "screened hybrid": -6.48, "r²SCAN+rVV10": -6.45, "rev-vdW-DF2": -6.54, "r²SCAN+rVV10 with spin–orbit coupling": -6.44}, "above_the_valence_band_eV": {"HSE06": 0.59, "screened hybrid": 1.01, "r²SCAN+rVV10": 0.26, "rev-vdW-DF2": -0.02, "r²SCAN+rVV10 with spin–orbit coupling": 0.2}, "below_the_conduction_band_eV": {"HSE06": 1.59, "screened hybrid": 2.04, "r²SCAN+rVV10": 1.36, "rev-vdW-DF2": 1.24, "r²SCAN+rVV10 with spin–orbit coupling": 1.36}, "notes_on_the_results": {"caution": ["In HSE06 the charge +1 is never the lowest (negative U)."]}}, {"transition": "(0/-1)", "from_the_vacuum_eV": {"HSE06": -4.62, "screened hybrid": -4.68}, "above_the_valence_band_eV": {"HSE06": 2.44, "screened hybrid": 2.81}, "below_the_conduction_band_eV": {"HSE06": -0.26, "screened hybrid": 0.24}}, {"transition": "(+2/0)", "from_the_vacuum_eV": {"HSE06": -6.27, "screened hybrid": -6.36, "r²SCAN+rVV10": -6.34, "rev-vdW-DF2": -6.35, "r²SCAN+rVV10 with spin–orbit coupling": -6.33}, "above_the_valence_band_eV": {"HSE06": 0.79, "screened hybrid": 1.13, "r²SCAN+rVV10": 0.37, "rev-vdW-DF2": 0.17, "r²SCAN+rVV10 with spin–orbit coupling": 0.31}, "below_the_conduction_band_eV": {"HSE06": 1.39, "screened hybrid": 1.92, "r²SCAN+rVV10": 1.25, "rev-vdW-DF2": 1.06, "r²SCAN+rVV10 with spin–orbit coupling": 1.26}}], "agreement_of_the_methods": "HSE06, r²SCAN+rVV10 and rev-vdW-DF2 agree on the sign of the formation energy from the elements, and span 0.51 eV, or 7% of the largest. HSE06, screened hybrid, r²SCAN+rVV10 and rev-vdW-DF2 agree on its charge at mid-gap. From the vacuum, the 4 functionals' (+2/+1) levels span 0.18 eV, or 8% of HSE06's gap. From the vacuum, the 4 functionals' (+1/0) levels span 0.09 eV, or 4% of HSE06's gap. From the vacuum, the 2 functionals' (0/-1) levels span 0.06 eV, or 3% of HSE06's gap. From the vacuum, the 4 functionals' (+2/0) levels span 0.09 eV, or 4% of HSE06's gap.", "states": [{"charge": 2, "method": "HSE06", "net_spin_μB": 0, "structure": "One C lies 1.47 Å inwards and 0.28 Å sideways from a site of S, with 1 S at 1.89 Å and 3 Hf at 2.14, 2.24 and 2.26 Å. A site of S is empty, and around it Hf–Hf is 3.96, 3.98 and 4.21 Å, against 3.65 Å in the perfect sheet. The two sites are 3.55 Å apart. The sheet bends by 0.3 Å across the cell.", "Bader_charges_e": ["C -1.48"], "one_electron_levels_in_the_gap_eV": {"HSE06": ["0.18: filled, 46% on S, 36% on C, 18% on Hf"], "r²SCAN+rVV10 with spin–orbit coupling": ["0.13 (×2): filled"]}, "charge_correction_eV": 1.89, "nearest_atoms": ["C -0.49 0.50 0.05", "S -0.44 1.92 -1.21", "Hf 1.32 1.49 0.63", "Hf -0.89 -1.70 -0.16", "Hf -2.62 1.24 -0.07", "Hf 3.27 -1.97 0.40", "S -2.72 -0.81 -1.65", "S 1.02 -2.65 1.24", "S -0.67 -3.78 -1.55", "S 2.92 2.28 -1.07", "S 3.06 -3.77 -1.33", "S -2.53 3.31 1.42", "S -2.52 -2.76 1.31", "S 4.75 -0.76 -1.16", "S -4.34 0.21 1.38", "S 3.04 0.17 1.77", "S 1.11 3.60 1.78"]}, {"charge": 1, "method": "HSE06", "net_spin_μB": 1, "structure": "One C lies 0.81 Å inwards and 0.13 Å sideways from a site of S, with 3 Hf at 2.15 (×2) and 2.17 Å. A site of S is empty, and around it Hf–Hf is 3.95 and 4.13 (×2) Å, against 3.65 Å in the perfect sheet. The two sites are 3.55 Å apart. The sheet bends by 0.2 Å across the cell.", "largest_moments_μB": ["C 0.52", "Hf 0.09", "Hf 0.07", "Hf 0.07", "S 0.05", "S 0.05"], "Bader_charges_e": ["C -1.56"], "one_electron_levels_in_the_gap_eV": {"HSE06": ["1.41: down, empty, 39% on C, 34% on Hf, 27% on S"], "r²SCAN+rVV10 with spin–orbit coupling": ["0.76: empty"]}, "charge_correction_eV": 0.48, "nearest_atoms": ["C -0.86 0.49 0.70", "Hf 0.78 1.83 0.29", "Hf -1.19 -1.59 0.28", "Hf -2.63 1.52 0.00", "Hf 2.93 -1.69 0.42", "S -0.88 2.70 -1.44", "S -2.78 -0.59 -1.44", "S 0.82 -2.52 1.50", "S 2.59 0.55 1.50", "S 2.69 -3.54 -1.25", "S 4.41 -0.56 -1.25", "S 2.60 2.61 -1.32", "S -0.96 -3.56 -1.32", "S -2.77 3.69 1.41", "S -4.58 0.55 1.41", "S 0.81 3.86 1.57", "S -2.94 -2.63 1.57"], "next_states_found": [{"higher_by_eV": {"HSE06": 0.58}, "net_spin_μB": 1, "structure": "One C lies 1.47 Å inwards and 0.30 Å sideways from a site of S, with 1 S at 1.91 Å and 3 Hf at 2.14, 2.24 and 2.26 Å. A site of S is empty, and around it Hf–Hf is 3.95, 3.97 and 4.20 Å, against 3.65 Å in the perfect sheet. The two sites are 3.55 Å apart. The sheet bends by 0.3 Å across the cell."}]}, {"charge": 0, "method": "HSE06", "net_spin_μB": 0, "structure": "One C lies 0.73 Å inwards and 0.09 Å sideways from a site of S, with 3 Hf at 2.07 Å. A site of S is empty, and around it Hf–Hf is 3.74 and 4.12 (×2) Å, against 3.65 Å in the perfect sheet. The two sites are 3.55 Å apart. Of the host's atoms, these have drawn together: Hf–Hf from 3.65 to 3.28 Å (×2). The sheet bends by 0.2 Å across the cell.", "Bader_charges_e": ["C -1.82"], "one_electron_levels_in_the_gap_eV": {"HSE06": ["0.21: filled, 41% on S, 37% on C, 22% on Hf"], "r²SCAN+rVV10 with spin–orbit coupling": ["0.14 (×2): filled"]}, "nearest_atoms": ["C -0.87 0.50 0.78", "Hf 0.72 1.74 0.31", "Hf -1.15 -1.49 0.31", "Hf -2.54 1.46 -0.01", "Hf 2.96 -1.71 0.40", "S -0.85 2.74 -1.45", "S -2.79 -0.63 -1.45", "S 2.61 2.60 -1.32", "S -0.94 -3.56 -1.32", "S 0.87 -2.54 1.48", "S 2.63 0.52 1.48", "S 2.73 -3.55 -1.28", "S 4.44 -0.58 -1.28", "S -2.78 3.69 1.39", "S -4.58 0.56 1.39", "S 0.80 3.83 1.57", "S -2.91 -2.61 1.58"]}, {"charge": -1, "method": "HSE06", "net_spin_μB": 1, "structure": "One C lies 0.61 Å inwards from a site of S, with 3 Hf at 2.06 Å. A site of S is empty, and around it Hf–Hf is 3.50 and 3.82 (×2) Å, against 3.65 Å in the perfect sheet. The two sites are 3.56 Å apart. Of the host's atoms, these have drawn together: Hf–Hf from 3.65 to 3.28 Å (×2). The sheet bends by 0.1 Å across the cell.", "largest_moments_μB": ["Hf 0.24", "Hf 0.21", "Hf 0.21"], "Bader_charges_e": ["C -1.84"], "one_electron_levels_in_the_gap_eV": {"HSE06": ["0.14: up, filled, 47% on S, 32% on C, 21% on Hf", "1.67: up, filled, 66% on Hf, 31% on S", "0.14: down, filled, 47% on S, 33% on C, 20% on Hf"]}, "charge_correction_eV": 0.46, "nearest_atoms": ["C -0.90 0.52 0.91", "Hf -1.01 -1.44 0.28", "Hf 0.75 1.59 0.28", "Hf -2.52 1.46 0.06", "Hf 2.81 -1.62 0.36", "S -0.83 2.67 -1.44", "S -2.73 -0.61 -1.44", "S 2.70 -3.56 -1.29", "S 4.44 -0.56 -1.29", "S 2.66 2.57 -1.33", "S -0.90 -3.59 -1.33", "S -2.75 3.69 1.41", "S -4.57 0.54 1.41", "S 0.88 -2.63 1.58", "S 2.71 0.55 1.58", "S 0.85 3.75 1.53", "S -2.83 -2.61 1.53"]}], "lowest_neutral_shapes_of_the_search": [{"method": "r²SCAN+rVV10, roughly, in the small cell", "above_the_lowest_eV": 0.0, "net_spin_μB": 0, "structure": "One C lies 0.74 Å inwards and 0.10 Å sideways from a site of S, with 3 Hf at 2.07 Å. A site of S is empty, and around it Hf–Hf is 3.72 and 4.08 (×2) Å, against 3.63 Å in the perfect sheet. The two sites are 3.57 Å apart. Of the host's atoms, these have drawn together: Hf–Hf from 3.63 to 3.27 Å (×2)."}, {"method": "r²SCAN+rVV10, roughly, in the small cell", "above_the_lowest_eV": 2.09, "net_spin_μB": 0, "structure": "One C lies 1.50 Å inwards and 0.26 Å sideways from a site of S, with 1 S at 1.89 Å and 3 Hf at 2.15, 2.21 and 2.23 Å. A site of S is empty, and around it Hf–Hf is 3.95, 3.97 and 4.17 Å, against 3.63 Å in the perfect sheet. The two sites are 3.56 Å apart. Of the host's atoms, these have drawn apart: Hf–S from 2.54 to 3.08 Å. The sheet bends by 0.2 Å across the cell."}, {"method": "r²SCAN+rVV10, roughly, in the small cell", "above_the_lowest_eV": 2.38, "net_spin_μB": 0, "structure": "One C lies 1.52 Å inwards and 0.37 Å sideways from a site of S, with 1 S at 1.88 Å and 3 Hf at 2.09 and 2.20 (×2) Å. A site of S is empty, and around it Hf–Hf is 3.47, 3.49 and 3.70 Å, against 3.63 Å in the perfect sheet. The two sites are 3.56 Å apart. The sheet bends by 0.1 Å across the cell."}], "run_times": ["r²SCAN+rVV10 single point in our DFT code (36 atoms): 14 s on 4 vCPUs (AMD EPYC).", "r²SCAN+rVV10 rough relaxations of the search, up to eight in turn, in our DFT code, 14 runs (35 atoms): 36 to 734 s each on 4 vCPUs (AMD EPYC 9755).", "relaxations with a learned potential, and not DFT (35 atoms): 5 s on one shared H100.", "r²SCAN+rVV10 single point in our DFT code, 5 runs (107 to 108 atoms): 43 to 182 s each on 16 vCPUs (AMD EPYC, AMD EPYC 9755).", "r²SCAN+rVV10 relaxation in our DFT code, 9 runs (107 atoms): 169 to 635 s each on 16 vCPUs (AMD EPYC 9755, Intel Xeon 6975P-C).", "HSE06 single point in our DFT code (108 atoms): 17 s on one H200.", "HSE06 relaxation in our DFT code, 9 runs (107 atoms): 14 to 52 s each on one H100.", "HSE06 search for a lower electronic state in our DFT code, 4 runs (107 atoms): 34 to 52 s each on one H100.", "r²SCAN+rVV10 search for a lower electronic state in our DFT code, 3 runs (107 atoms): 333 to 521 s each on 16 vCPUs (AMD EPYC 9755, Intel Xeon 6975P-C).", "screened hybrid single point in our DFT code (108 atoms): 38 s on one H200.", "screened hybrid single point with a search for a lower electronic state in our DFT code, 4 runs (107 atoms): 47 to 107 s each on one H100.", "rev-vdW-DF2 single point in our DFT code (108 atoms): 30 s on 16 vCPUs (AMD EPYC).", "rev-vdW-DF2 relaxation with a search for a lower electronic state in our DFT code, 4 runs (107 atoms): 139 to 483 s each on 16 vCPUs (AMD EPYC 9755).", "r²SCAN+rVV10 spin–orbit single point in our DFT code (108 atoms): 22 s on one H100.", "r²SCAN+rVV10 spin–orbit single point with a search for a lower electronic state in our DFT code, 3 runs (107 atoms): 21 to 37 s each on one H100."]}